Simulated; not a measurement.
{"formula": "Mg3Si6P8", "space_group": "P4_332", "property": "point defect", "of": {"defect": "C on P's site", "site": ["P", "8c", 0.3537, 0.3537, 0.3537]}, "method": {"name": "r²SCAN supercell at one k-point, searched from several starting structures in PBEsol, corrected for its size, and set against HSE06's band edges", "program": "VASP 6.6.1, with our DFT code for the band edges and the permittivity, and pydefect 0.10.1 for the correction", "known_error": "Twenty-four acceptors' levels were 0.26 eV from measured ones on average, and mostly too deep; formation energies were 0.5 eV off for Schottky and Frenkel pairs, nearly all in halides, and a like calculation of neutral oxygen vacancies was 0.8 eV off."}, "notes": ["The remaining notes are on the crystal's structure and ground state.", "The gap in r²SCAN is typically 20 to 30% too narrow, by our tests."], "caution": "Some of these results are doubtful; see the notes after them.", "values": {"host_band_gap_eV": 2.69, "stable_charges": [1, 0, -1], "transition_levels": [{"charges": "+1/0", "above_valence_band_eV": 0.67, "below_conduction_band_eV": 2.02}, {"charges": "0/-1", "above_valence_band_eV": 0.69, "below_conduction_band_eV": 2.0}], "formation_energy_with_fermi_level_at_valence_band_top_eV": {"+1": 2.3, "0": 2.97, "-1": 3.65}, "formation_energy_with_fermi_level_in_mid_gap_eV": 2.31, "growth_for_these_energies": {"favours_the_defect": "most", "chemical_potentials_from_elements_at_0_K_eV": {"C": -0.6, "P": -0.36}, "in_equilibrium_with": ["the phases into which the crystal would decompose, in its place", "solid SiP from the Materials Project", "solid SiC from the Materials Project"]}, "unpaired_electrons": {"+1": 0, "0": 1, "-1": 0}}, "structure": {"cell": {"a": 11.287}, "sites": [["Mg", "4a", 0.125, 0.125, 0.125], ["Mg", "8c", 0.4888, 0.4888, 0.4888], ["Si", "24e", 0.049, 0.3198, 0.4205], ["P", "8c", 0.3537, 0.3537, 0.3537], ["P", "24e", 0.1117, 0.1374, 0.3757]], "relaxed_in": "r²SCAN", "starting_structure": "a calculated one from the Open Quantum Materials Database"}, "ground_state": {"method": "r²SCAN", "program": "our DFT code", "energy_above_hull_meV_per_atom": 8, "magnetic_order": "none"}, "notes_on_the_results": {"notes": ["Charges from +1 to −1 were calculated, in a supercell of 68 atoms whose images lie 11.3 Å apart. There, at one mean-value k-point, away from Γ, VASP relaxed ten defect structures with PBEsol, and then, with r²SCAN, the best at each charge that the defect held. A relaxation stops, often at its first step in the second functional, once it is predicted to gain under 4 meV more in the first or 8 meV in the second, and that gain is counted. One that runs out of steps may have up to 50 meV left. The size correction (after Kumagai and Oba) uses a static permittivity of 10.9. Of two sites it is on the one that is lowest at a charge of −1, by 0.22 eV in PBEsol. Its other charges were started only there, and on another site its levels may differ.", "Aligned by the mean electrostatic potential, HSE06's valence-band top lies 0.32 eV below r²SCAN's, and its conduction-band bottom 0.13 eV above r²SCAN's, whose gap is 2.24 eV with the supercell's settings. Unless it is said below, a deep level stays put while those edges move, so its depth changes by that edge's shift.", "At a charge of −1, it has 3 Si at 1.92 Å and 1 Mg at 2.29 Å, where P had 3 Si at 2.32 Å and 1 Mg at 2.64 Å. At a charge of 0, with one unpaired electron and 66% of the atoms' spin on two P and two Si, it has 3 Si at 1.91 Å and 1 Mg at 2.29 Å, where P had 3 Si at 2.32 Å and 1 Mg at 2.64 Å. At a charge of +1, it has 3 Si at 1.84 to 1.92 Å and 1 Mg at 2.27 Å, where P had 3 Si at 2.32 Å and 1 Mg at 2.64 Å, and lies 0.3 Å off the site, and 2 Si atoms have moved 0.6 to 0.8 Å off their sites.", "These energies put the crystal 8 meV per atom above its competing phases of other formulas, which is within the functional's error, so it is taken as level with them, which narrows the chemical potentials' range or fixes them.", "The following capture's numbers are only for information, and aren't settled, since its level may in truth be shallow. At a charge of 0 the defect can capture an electron from the conduction-band bottom, which frees 2.00 eV. The atoms then move, by 1.5 amu^½ Å in mass-weighted distance, and give 0.26 eV to phonons, so the emission peaks at 1.74 eV. Of that relaxation, 0.05 eV is the correction for the cell's size, mostly for the ions' polarisation beyond it. The motion and its forces are only those within the cell. By the forces that set off that motion, the phonons' mean energy is 45 meV, and so the Huang–Rhys factor is 5.8. That makes the band 0.25 eV wide at half its height in the cold, and 0.30 eV at 300 K. The two states' parabolas cross 3.0 eV up, which is the classical barrier to capture without light. Any error in HSE06's gap passes into these energies.", "The depth of the level (0/−1) is nearly all the valence-band top's move to HSE06's and the size correction, so it may in truth be shallow. The charge 0 is stable by only 0.01 eV, which is within this method's error, so it may not be stable at all. Only the nearest neighbours are listed, so longer bonds may be left out. HSE06 often makes so wide a gap too narrow, by a few tenths of an eV or, in the widest, by over 2 eV, so levels may lie further from one edge or both than is given, and one just inside the true gap may be missed. The edges' error also passes into the formation energies of charged states, and of those with a shallow or localised carrier."]}, "run_times": {"this_property": ["Our DFT code, r²SCAN single point (68 atoms, 2×2×2 k-mesh): 41 s on 4 vCPUs (Intel Xeon).", "Our DFT code, HSE06 single point with band energies (68 atoms, 4 k-points, bands at 3 k-points): 6.2 min on 32 vCPUs (Intel Xeon).", "Our DFT code, r²SCAN single point with band energies (68 atoms, 3×3×3 k-mesh, bands at 4 k-points): 40 s on 16 vCPUs (Intel Xeon).", "Our DFT code, r²SCAN DFPT Γ-point phonons, permittivity and Born charges with their ground state (68 atoms, 3×3×3 k-mesh, further k-points of its own for the field's response): 6.9 min on 16 vCPUs (Intel Xeon).", "pydefect, finite-size charge corrections, 11 runs: 2 to 4 s each on 4 vCPUs (Intel Xeon), summing to 24 s.", "Its runs, timed or not, include those on the perfect crystal, and any on an element, but not those behind its hull of competing phases."]}}